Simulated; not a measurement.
{"formula": "Ge2O3F2", "space_group": "P-1", "property": "surface energy and band edges", "of": {"face": "(1 1 0)", "termination": "half a plane of F, with GeF at 0.55 Å beneath it as cut"}, "method": {"name": "r²SCAN on a slab, with HSE06 for the band edges that are marked so", "program": "dft", "known_error": "In our tests on ten faces, ionisation energies were on average 0.4 eV off in HSE06 and 0.8 in r²SCAN, and up to 1.1 and 1.7 too low (MgO), and seven faces' affinities 0.3 and 0.4 eV off on average, and up to 0.9 and 1.2; the surface energy is untested."}, "notes": ["The cut leaves half of one plane on each side, and a face that ends in a whole plane can have very different values.", "The cut breaks 8.9 Ge–O (1.73 to 1.92 Å) and 4.4 Ge–F (1.90 Å) bonds per nm², for the two new faces together.", "The slab is bare and stoichiometric. A learned potential (PET-OMat) chose its cut and starting positions, from which r²SCAN relaxed it, with its middle held. A reconstruction may have been missed.", "The remaining notes are on the crystal's structure and ground state.", "The gap in r²SCAN is typically 20 to 30% too narrow, by our tests."], "caution": "Some of these results are doubtful; see the notes after them.", "structure": {"cell": {"a": 4.57, "b": 5.103, "c": 6.405, "alpha": 101.47, "beta": 109.45, "gamma": 93.33}, "sites": [["Ge", "2i", 0.088, 0.2324, 0.19], ["Ge", "2i", 0.4093, 0.2987, 0.7919], ["O", "2i", 0.1234, 0.1164, 0.8959], ["O", "2i", 0.2873, 0.6262, 0.9039], ["O", "2i", 0.3206, 0.5421, 0.303], ["F", "2i", 0.0981, 0.2371, 0.4977], ["F", "2i", 0.4757, 0.0324, 0.294]], "relaxed_in": "r²SCAN", "starting_structure": "a calculated one from the Open Quantum Materials Database", "slab": {"atoms": 84, "thickness_A": 18.2, "surface_cell": {"a": 6.4, "b": 7.05, "gamma": 94.1}}}, "values": {"surface_energy_J_per_m2": 0.59, "ionisation_energy_eV": 7.84, "electron_affinity_eV": 5.58, "ionisation_energy_hse06_eV": 8.79, "electron_affinity_hse06_eV": 5.32, "gap_at_face_eV": 2.26, "tensile_surface_stress_averaged_over_directions_N_per_m": -2.6, "outer_atoms_move_out_from_slab_middle_A": {"F": 0.82}}, "ground_state": {"method": "r²SCAN", "program": "dft", "energy_above_hull_meV_per_atom": 89, "magnetic_order": "none"}, "notes_on_the_results": {"notes": ["Relaxing forms new Ge–O bonds of 1.76 Å in place of severed ones.", "It moves F atoms by up to 2.0 Å, so the values are of a face that has rearranged, and may no longer end as it was cut.", "Another cut of this face gives 0.52 J/m²."]}, "run_times": {"this_property": ["The learned potential PET-OMat, first guess at the structure, which DFT may not use (14 atoms): 11 s on 4 vCPUs (AMD EPYC).", "The learned potential PET-OMat, screening and relaxations of candidate slabs, 3 runs (at most 128 atoms): from 2.6 min (1 face) to 9.1 min (18 faces) on 16 vCPUs (Intel Xeon), summing to 14 min.", "r²SCAN relaxation in a fixed cell, 8 runs (cell with vacuum): from 19 s (56 atoms, 9 k-points, 7 steps) to 59 s (70 atoms, 12 k-points, 10 steps) on 16 vCPUs, summing to 5.8 min.", "r²SCAN single point, 10 runs (cell with vacuum): from 9 s (42 atoms, 15 k-points) to 51 s (84 atoms, 12 k-points) on 16 vCPUs, summing to 4.5 min.", "r²SCAN single point, 4 runs: from 13 s (14 atoms, 90 k-points) to 36 s (42 atoms, 6 k-points, cell with vacuum) on 4 vCPUs (Intel Xeon), summing to 77 s.", "r²SCAN single point with band energies, 4 runs (cell with vacuum): from 70 s (70 atoms, 15 k-points, bands at 29 k-points) to 94 s (84 atoms, 12 k-points, bands at 20 k-points) on 16 vCPUs (Intel Xeon), summing to 5.3 min.", "r²SCAN single point with band energies, 2 runs (14 atoms, bands at 1 k-point): 8 s (48 k-points) and 9 s (75 k-points) on 4 vCPUs (Intel Xeon).", "HSE06 single point with band energies (14 atoms, 75 k-points, bands at 1 k-point): 31 s on 16 vCPUs (Intel Xeon).", "HSE06 single point, 3 runs (cell with vacuum): from 35 s (42 atoms, 6 k-points) to 82 s (56 atoms, 4 k-points) on 16 vCPUs (Intel Xeon), summing to 3.2 min.", "Together these used 9.1 vCPU-hours.", "These runs were for 4 cuts of its faces together."]}}